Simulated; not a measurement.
{"material": "amorphous Hf₀.₆Nb₀.₄O₂.₂ on monolayer MoS₂", "family": "amorphous insulators on monolayer channels", "design": {"channel": "MoS2", "host": "Hf", "guest": "Nb", "share": 0.4, "nitrogen": 0}, "what": "one periodic stack of amorphous Hf₀.₆Nb₀.₄O₂.₂ and monolayer MoS₂, with two interfaces", "formula": "Hf21Mo12Nb14H8O81S24", "method": "A stack is periodic, with one perfect trigonal prismatic sheet of 12 formula units between the two faces of a film of the insulator. The film was melted and quenched alone by the learned potential PET-MAD, with every mass set to 25 u, and four hydrogens on each face, which extra anions balance (two H₂O in an oxide). Restraints kept it within 21 Å, the anions apart, and each hydrogen on an anion near its face. That potential, with D3's dispersion, laid the sheet on the film and set the stack's height. Then r²SCAN+rVV10 relaxed its atoms for up to about eight steps at Γ, and r²SCAN at one other k-point lined up the sheet and the film's middle by the potentials at their atoms. The insulator's edges are medians over 6 cells of the glass alone, which PET-MAD quenched and r²SCAN relaxed. They are from PBE0 with 1/ε∞ of exact exchange, in one snapshot of PET-MAD's zero-point and 300 K vibrations. The sheet is cut from the 2H crystal, as r²SCAN+rVV10 relaxes that. Its edges are the free sheet's in HSE06, each moved as spin–orbit coupling moves r²SCAN's. The code is our DFT code, but for the crystal, the spin–orbit shifts and the glass's ε∞, which are VASP's.", "check_against_measurements": {"summary": "This method failed its check, against 20 barriers for holes by photoemission on MoS₂ and WS₂ of one or more layers. A change of insulator was 1.31 eV off (root mean square), where 0.5 was allowed and predicting no change gives 1.28. The values were 1.0 eV off, and the worst, one each of TiO₂ and ZnO, 2.5 eV. Three changes of channel on silica were 0.95 eV off, against 0.57. Six conduction edges by internal photoemission were from 0.4 eV too low to 1.4 eV too high. These figures are from before hydrogen was tethered to the anions in the melt. The channel's gap, which the barrier for electrons subtracts, is unchecked, as are the density, the permittivity and the bonds.", "properties": {}}, "caveats": ["The barriers rest on the dipoles of the film's faces, which the potential and the assumed amount of hydrogen set, and the standard errors leave that out. The potential feels no long-range field, and nothing keeps a film unpolarised. So a stack's barriers are for the film's middle, between faces whose own can differ by 2 eV. An insulator that is grown on a sheet may meet it quite differently, and its screening of the sheet's gap isn't included.", "A stack has a gap if r²SCAN gives it over 0.3 eV at its one k-point. The others are averaged in, and the mean is unsound if they are the majority.", "By our own rule, a cell is partly crystallised if its cations' strongest Bragg peak is over half a perfect crystal's. Glassy ones have 0.15 to 0.4 of it, and some lie between.", "The hybrid's gaps of these glasses can miss those of real films by about 2 eV either way. Silica's is 9.9 eV against a measured 8.9 (Afanas'ev and Stesmans, 2000).", "The quick quench leaves defects in some films, such as molecules of water, or silicon with under four anions."], "against_photoemission": "This very pair wasn't compared. In the check's Hf₀.₆₄Al₀.₃₆O₁.₈₂ on multilayer MoS₂, the barrier for holes is 0.34 eV below one group's measured value. In the check's HfO₂ on multilayer MoS₂, the barrier for holes is 0.19 eV above the median of 2 series of measurements (whose values span 0.2 eV). This design may miss by another amount.", "this_stack": {"electron_barrier_ev": 1.278, "hole_barrier_ev": 2.145, "r2scan_gap_at_one_k_point_ev": 2.101}, "mean_of_all_stacks": {"electron_barrier_ev": 1.162, "hole_barrier_ev": 2.266, "percent_with_a_gap": 100.0}, "partly_crystallised": false, "strongest_bragg_peak_of_the_cations": 0.282, "closest_pair_across_without_hydrogen": {"atoms": "S–O", "angstrom": 2.96}, "hydrogens_on_no_anion": 0, "oxygens_with_two_or_more_hydrogens": 0, "quench_ps": 13.8, "structure_from_learned_potential": {"lattice_angstrom": [[11.0, 0.0, 0.0], [-5.5, 9.526, 0.0], [0.0, 0.0, 23.91]], "sites_fractional": [["Mo", 0.1976, 0.6559, 0.0583], ["S", 0.8658, 0.3247, 0.9927], ["S", 0.8644, 0.3224, 0.123], ["Mo", 0.3644, 0.9888, 0.0582], ["S", 0.0302, 0.6554, 0.9938], ["S", 0.0315, 0.6558, 0.1241], ["Mo", 0.1975, 0.1563, 0.0592], ["S", 0.8655, 0.8212, 0.9935], ["S", 0.8641, 0.8232, 0.1234], ["Mo", 0.3642, 0.4894, 0.0588], ["S", 0.0321, 0.1566, 0.9933], ["S", 0.0289, 0.1558, 0.1233], ["Mo", 0.5314, 0.822, 0.0569], ["S", 0.1982, 0.4895, 0.9933], ["S", 0.197, 0.4897, 0.1235], ["Mo", 0.5299, 0.322, 0.0598], ["S", 0.197, 0.9896, 0.9939], ["S", 0.1988, 0.9898, 0.124], ["Mo", 0.6971, 0.6553, 0.0588], ["S", 0.365, 0.3227, 0.9948], ["S", 0.3633, 0.3232, 0.1246], ["Mo", 0.8639, 0.9887, 0.0576], ["S", 0.5306, 0.6537, 0.9931], ["S", 0.5309, 0.6575, 0.1231], ["Mo", 0.6995, 0.1557, 0.0571], ["S", 0.3637, 0.8224, 0.9926], ["S", 0.3667, 0.823, 0.1225], ["Mo", 0.8654, 0.4891, 0.059], ["S", 0.531, 0.1577, 0.9938], ["S", 0.5335, 0.1547, 0.1223], ["Mo", 0.0314, 0.8218, 0.059], ["S", 0.6965, 0.4866, 0.9954], ["S", 0.6979, 0.4894, 0.1243], ["Mo", 0.0307, 0.3231, 0.0581], ["S", 0.6987, 0.9884, 0.9917], ["S", 0.697, 0.9875, 0.1218], ["Hf", 0.1913, 0.022, 0.5829], ["Hf", 0.8465, 0.4058, 0.5413], ["O", 0.8435, 0.8812, 0.3084], ["O", 0.6296, 0.1009, 0.4478], ["O", 0.3829, 0.7935, 0.3856], ["O", 0.895, 0.5872, 0.5049], ["O", 0.1994, 0.8608, 0.7336], ["O", 0.8095, 0.7155, 0.7841], ["O", 0.124, 0.9716, 0.2846], ["Nb", 0.1092, 0.7257, 0.6771], ["O", 0.6276, 0.878, 0.8235], ["O", 0.7421, 0.6257, 0.8795], ["O", 0.4844, 0.7265, 0.7145], ["Nb", 0.5428, 0.2535, 0.5842], ["O", 0.5791, 0.7029, 0.3739], ["Hf", 0.7714, 0.4579, 0.3477], ["O", 0.2038, 0.6827, 0.5113], ["O", 0.9774, 0.9269, 0.6114], ["O", 0.1255, 0.5362, 0.2948], ["O", 0.4966, 0.004, 0.2947], ["Nb", 0.2532, 0.6244, 0.5789], ["O", 0.6946, 0.0178, 0.3537], ["Nb", 0.7269, 0.5893, 0.495], ["O", 0.7041, 0.5405, 0.4151], ["O", 0.8987, 0.0586, 0.5452], ["O", 0.7431, 0.4094, 0.6127], ["O", 0.3989, 0.0295, 0.8713], ["O", 0.6964, 0.631, 0.5779], ["O", 0.8951, 0.0762, 0.7631], ["O", 0.9025, 0.4217, 0.3913], ["Nb", 0.3926, 0.0669, 0.6962], ["O", 0.7012, 0.3875, 0.783], ["O", 0.4765, 0.5726, 0.813], ["O", 0.1102, 0.9843, 0.8158], ["Hf", 0.5313, 0.8461, 0.6406], ["O", 0.128, 0.9644, 0.5043], ["O", 0.3421, 0.4189, 0.6744], ["O", 0.4111, 0.103, 0.7741], ["O", 0.0025, 0.2533, 0.3636], ["O", 0.7112, 0.0424, 0.6587], ["O", 0.3557, 0.0681, 0.3615], ["O", 0.0692, 0.7588, 0.8603], ["O", 0.9215, 0.6202, 0.6915], ["O", 0.8276, 0.8022, 0.5081], ["O", 0.1778, 0.5452, 0.4214], ["O", 0.0114, 0.2273, 0.6534], ["Hf", 0.0532, 0.2725, 0.5547], ["O", 0.3716, 0.1759, 0.525], ["O", 0.2462, 0.2632, 0.8758], ["O", 0.231, 0.0937, 0.6766], ["O", 0.6464, 0.3875, 0.5159], ["O", 0.1334, 0.2195, 0.487], ["O", 0.1849, 0.6135, 0.657], ["O", 0.381, 0.3023, 0.4334], ["Hf", 0.3535, 0.3552, 0.5153], ["Hf", 0.4985, 0.0036, 0.3804], ["O", 0.4465, 0.9381, 0.6907], ["Hf", 0.5815, 0.2011, 0.8258], ["O", 0.6683, 0.1837, 0.5606], ["Nb", 0.799, 0.8473, 0.5849], ["Hf", 0.2875, 0.0893, 0.4411], ["Hf", 0.7509, 0.4288, 0.6984], ["O", 0.668, 0.231, 0.3517], ["O", 0.3532, 0.9485, 0.4537], ["O", 0.5619, 0.4242, 0.3294], ["O", 0.1374, 0.8251, 0.614], ["Nb", 0.1916, 0.2483, 0.679], ["O", 0.3921, 0.0699, 0.6085], ["Nb", 0.1423, 0.4428, 0.357], ["O", 0.4759, 0.387, 0.5911], ["O", 0.9039, 0.6564, 0.3126], ["Hf", 0.0824, 0.1506, 0.8265], ["Nb", 0.7845, 0.0798, 0.8373], ["Hf", 0.2357, 0.8905, 0.8194], ["O", 0.3124, 0.447, 0.3515], ["Hf", 0.6372, 0.5339, 0.8026], ["Hf", 0.3171, 0.0112, 0.2765], ["O", 0.3229, 0.7605, 0.8114], ["O", 0.5227, 0.3441, 0.8549], ["O", 0.1087, 0.0378, 0.4014], ["O", 0.8673, 0.8358, 0.4099], ["O", 0.0267, 0.4438, 0.5766], ["O", 0.4305, 0.6369, 0.6075], ["O", 0.3738, 0.8165, 0.5888], ["O", 0.2491, 0.4553, 0.543], ["Hf", 0.5454, 0.5625, 0.6436], ["Hf", 0.919, 0.8102, 0.8483], ["O", 0.8878, 0.2679, 0.4941], ["Nb", 0.7388, 0.8749, 0.3679], ["O", 0.6418, 0.8895, 0.562], ["O", 0.9606, 0.2341, 0.8519], ["O", 0.6877, 0.7816, 0.6514], ["Hf", 0.8203, 0.2132, 0.4002], ["Hf", 0.9765, 0.9975, 0.4688], ["O", 0.1894, 0.2106, 0.5903], ["O", 0.7012, 0.1359, 0.7746], ["Hf", 0.0076, 0.8621, 0.346], ["O", 0.7244, 0.1455, 0.2186], ["O", 0.7598, 0.3987, 0.2682], ["Nb", 0.2309, 0.7457, 0.4349], ["O", 0.2474, 0.8116, 0.2511], ["O", 0.6199, 0.515, 0.713], ["O", 0.683, 0.1433, 0.8801], ["O", 0.5162, 0.5389, 0.4815], ["O", 0.0995, 0.7705, 0.397], ["Hf", 0.4912, 0.4949, 0.3939], ["O", 0.1691, 0.2502, 0.7551], ["O", 0.5538, 0.2432, 0.6746], ["O", 0.8727, 0.3426, 0.7064], ["Nb", 0.8436, 0.1624, 0.7068], ["Nb", 0.4711, 0.7333, 0.7908], ["O", 0.462, 0.1856, 0.2382], ["Hf", 0.7175, 0.0607, 0.5137], ["Nb", 0.6371, 0.1995, 0.2633], ["O", 0.8921, 0.9783, 0.8645], ["O", 0.8134, 0.0239, 0.4411], ["H", 0.5097, 0.3751, 0.2965], ["H", 0.8973, 0.6464, 0.2724], ["H", 0.1575, 0.6312, 0.2802], ["H", 0.3263, 0.7984, 0.2443], ["H", 0.716, 0.5774, 0.9151], ["H", 0.4257, 0.3119, 0.8674], ["H", 0.2567, 0.3473, 0.8927], ["H", 0.4168, 0.0031, 0.9075]]}, "structure_after_r2scan": {"lattice_angstrom": [[11.0, 0.0, 0.0], [-5.5, 9.526, 0.0], [0.0, 0.0, 23.91]], "sites_fractional": [["Mo", 0.2265, 0.6459, 0.0587], ["S", 0.8939, 0.3133, 0.993], ["S", 0.8938, 0.3123, 0.1239], ["Mo", 0.3927, 0.9791, 0.059], ["S", 0.0601, 0.6458, 0.9936], ["S", 0.0603, 0.6454, 0.1247], ["Mo", 0.2265, 0.1463, 0.0592], ["S", 0.8951, 0.8129, 0.9928], ["S", 0.8929, 0.8126, 0.1239], ["Mo", 0.3935, 0.4795, 0.0588], ["S", 0.0602, 0.1458, 0.9935], ["S", 0.0588, 0.1457, 0.1241], ["Mo", 0.5606, 0.8132, 0.0581], ["S", 0.2268, 0.4793, 0.9932], ["S", 0.2264, 0.4791, 0.124], ["Mo", 0.5587, 0.3122, 0.0595], ["S", 0.2256, 0.9792, 0.9939], ["S", 0.2269, 0.9798, 0.1249], ["Mo", 0.7268, 0.6462, 0.0584], ["S", 0.3934, 0.3122, 0.994], ["S", 0.3928, 0.3134, 0.1247], ["Mo", 0.8932, 0.9792, 0.0582], ["S", 0.5597, 0.6458, 0.9931], ["S", 0.5607, 0.647, 0.1238], ["Mo", 0.7275, 0.1462, 0.0583], ["S", 0.3928, 0.8129, 0.9931], ["S", 0.3942, 0.8125, 0.1239], ["Mo", 0.8943, 0.4791, 0.059], ["S", 0.559, 0.1464, 0.9942], ["S", 0.5608, 0.1454, 0.1232], ["Mo", 0.0602, 0.8121, 0.0592], ["S", 0.726, 0.4771, 0.9945], ["S", 0.727, 0.4798, 0.1244], ["Mo", 0.0598, 0.3125, 0.0584], ["S", 0.7272, 0.9799, 0.9926], ["S", 0.727, 0.9794, 0.1236], ["Hf", 0.1826, 0.0241, 0.5821], ["Hf", 0.8368, 0.4099, 0.5399], ["O", 0.8327, 0.8855, 0.3085], ["O", 0.6194, 0.1025, 0.4479], ["O", 0.3727, 0.7978, 0.3835], ["O", 0.8846, 0.5931, 0.5061], ["O", 0.1914, 0.8653, 0.7343], ["O", 0.8036, 0.7212, 0.7853], ["O", 0.1186, 0.9773, 0.2843], ["Nb", 0.1, 0.7284, 0.6777], ["O", 0.6203, 0.8807, 0.8208], ["O", 0.737, 0.6248, 0.8801], ["O", 0.4749, 0.7246, 0.7133], ["Nb", 0.5341, 0.2566, 0.5851], ["O", 0.5692, 0.7065, 0.3756], ["Hf", 0.7586, 0.4593, 0.3491], ["O", 0.1967, 0.6817, 0.5091], ["O", 0.9697, 0.9301, 0.6105], ["O", 0.1155, 0.5403, 0.2927], ["O", 0.489, 0.0087, 0.2941], ["Nb", 0.2432, 0.6266, 0.5781], ["O", 0.6855, 0.0217, 0.3541], ["Nb", 0.7149, 0.5929, 0.496], ["O", 0.6926, 0.5456, 0.4157], ["O", 0.8879, 0.061, 0.5457], ["O", 0.7353, 0.4125, 0.6121], ["O", 0.3938, 0.0342, 0.8705], ["O", 0.6856, 0.6345, 0.5782], ["O", 0.8889, 0.0796, 0.7624], ["O", 0.8799, 0.4242, 0.3992], ["Nb", 0.3804, 0.0664, 0.696], ["O", 0.6969, 0.3927, 0.7828], ["O", 0.4703, 0.5752, 0.8131], ["O", 0.1045, 0.9867, 0.8179], ["Hf", 0.5208, 0.8483, 0.6401], ["O", 0.1185, 0.9672, 0.5037], ["O", 0.332, 0.4217, 0.6742], ["O", 0.4093, 0.109, 0.7729], ["O", 0.9913, 0.2619, 0.3618], ["O", 0.6996, 0.0458, 0.6585], ["O", 0.3494, 0.0755, 0.3608], ["O", 0.0624, 0.7585, 0.8605], ["O", 0.9124, 0.6218, 0.6921], ["O", 0.8162, 0.8055, 0.5081], ["O", 0.1672, 0.5484, 0.4164], ["O", 0.0026, 0.2281, 0.6534], ["Hf", 0.0421, 0.2744, 0.5554], ["O", 0.3633, 0.1777, 0.5251], ["O", 0.2395, 0.2675, 0.8763], ["O", 0.2197, 0.0939, 0.6768], ["O", 0.6356, 0.3909, 0.5156], ["O", 0.1234, 0.2209, 0.4876], ["O", 0.1737, 0.6154, 0.6565], ["O", 0.3707, 0.3057, 0.434], ["Hf", 0.3431, 0.3559, 0.5163], ["Hf", 0.4904, 0.0084, 0.3797], ["O", 0.4339, 0.9368, 0.6902], ["Hf", 0.5769, 0.2055, 0.8251], ["O", 0.657, 0.1857, 0.5602], ["Nb", 0.7903, 0.8516, 0.5851], ["Hf", 0.2778, 0.093, 0.4396], ["Hf", 0.7417, 0.4302, 0.6978], ["O", 0.6594, 0.2339, 0.3518], ["O", 0.3429, 0.9509, 0.4531], ["O", 0.551, 0.4235, 0.3306], ["O", 0.128, 0.8271, 0.6145], ["Nb", 0.1827, 0.2499, 0.6788], ["O", 0.3829, 0.0718, 0.6089], ["Nb", 0.1392, 0.4466, 0.3532], ["O", 0.4666, 0.3895, 0.5919], ["O", 0.8931, 0.6584, 0.3141], ["Hf", 0.0764, 0.1529, 0.8268], ["Nb", 0.7781, 0.0813, 0.8367], ["Hf", 0.2283, 0.8908, 0.8204], ["O", 0.3078, 0.4492, 0.3486], ["Hf", 0.6318, 0.5377, 0.8026], ["Hf", 0.3119, 0.0175, 0.2749], ["O", 0.3157, 0.7621, 0.811], ["O", 0.5166, 0.3471, 0.8544], ["O", 0.0986, 0.0419, 0.4006], ["O", 0.8587, 0.839, 0.4097], ["O", 0.0158, 0.4466, 0.576], ["O", 0.4206, 0.6396, 0.6067], ["O", 0.3635, 0.8191, 0.588], ["O", 0.2382, 0.4556, 0.5437], ["Hf", 0.5353, 0.5666, 0.6442], ["Hf", 0.9126, 0.8118, 0.8502], ["O", 0.8775, 0.2679, 0.4952], ["Nb", 0.729, 0.8787, 0.3689], ["O", 0.6319, 0.8919, 0.5623], ["O", 0.9537, 0.2356, 0.8515], ["O", 0.6795, 0.7857, 0.6515], ["Hf", 0.8116, 0.2191, 0.4013], ["Hf", 0.9674, 0.0, 0.4685], ["O", 0.1822, 0.2128, 0.59], ["O", 0.6948, 0.14, 0.7738], ["Hf", 0.9975, 0.8672, 0.3443], ["O", 0.7272, 0.1508, 0.2219], ["O", 0.7563, 0.4023, 0.2696], ["Nb", 0.2222, 0.7504, 0.4331], ["O", 0.2407, 0.8158, 0.2508], ["O", 0.6125, 0.5186, 0.7129], ["O", 0.677, 0.1448, 0.8793], ["O", 0.5047, 0.5419, 0.4825], ["O", 0.0932, 0.7785, 0.3955], ["Hf", 0.4824, 0.4984, 0.3947], ["O", 0.1616, 0.251, 0.7551], ["O", 0.5441, 0.2457, 0.6741], ["O", 0.8643, 0.345, 0.7052], ["Nb", 0.8332, 0.1644, 0.7069], ["Nb", 0.4629, 0.7337, 0.7899], ["O", 0.4581, 0.1889, 0.2359], ["Hf", 0.7065, 0.063, 0.5137], ["Nb", 0.6337, 0.2035, 0.2631], ["O", 0.8846, 0.9801, 0.8645], ["O", 0.8042, 0.0267, 0.4411], ["H", 0.4985, 0.3744, 0.2977], ["H", 0.894, 0.6443, 0.2742], ["H", 0.1509, 0.6369, 0.279], ["H", 0.3198, 0.8035, 0.2432], ["H", 0.7159, 0.5703, 0.9141], ["H", 0.4205, 0.3163, 0.8676], ["H", 0.2503, 0.3496, 0.8954], ["H", 0.4144, 0.013, 0.9072]]}, "definitions": "The barrier for holes is the channel's valence edge less the insulator's, and that for electrons is the insulator's conduction edge less the channel's. By our own rule, the glass's valence edge passes over one filled level for every 20 anions, which in oxides usually puts it 0.2 to 0.7 eV under the highest, and with nitrogen can put it further. Its conduction edge passes over up to as many empty levels that are spread over fewer than ten atoms.", "run_times": ["r²SCAN and HSE06 on the channel in our DFT code, 2 runs (3 to 12 atoms): 8 to 30 s each on 16 vCPUs (AMD EPYC, Intel Xeon).", "melt, quench and vibrations of the glass with PET-MAD, 6 runs (96 atoms): 1,964 to 2,461 s each on 4 vCPUs (AMD EPYC).", "r²SCAN relaxation of the glass in our DFT code, 6 runs (96 atoms): 124 to 821 s each on 16 vCPUs (AMD EPYC).", "levels of the glass in our DFT code, once with HSE06 and twice with dielectric-dependent PBE0, 6 runs (96 atoms): 454 to 756 s each on 16 vCPUs (AMD EPYC, Intel Xeon).", "melt and quench of the film with PET-MAD, 16 runs (124 atoms): 992 to 2,353 s each on 4 vCPUs (AMD EPYC, Intel Xeon).", "relaxation of the sheet on the film with PET-MAD and D3, 16 runs (160 atoms): 532 to 794 s each on 4 vCPUs (AMD EPYC).", "r²SCAN+rVV10 relaxation of the stack in our DFT code, 16 runs (160 atoms): 77 to 261 s each on 16 vCPUs (AMD EPYC, Intel Xeon)."]}